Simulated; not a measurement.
{"formula": "Ge7Si9", "space_group": "Pm", "property": "point defect", "of": {"defect": "Sn on Ge's site", "site": ["Ge", "1a", 0.6266, 0, 0.6267]}, "method": {"name": "r²SCAN supercell at one k-point, searched from several starting structures in PBEsol, corrected for its size, and set against HSE06's band edges", "program": "VASP 6.6.1, with our DFT code for the band edges and the permittivity, and pydefect 0.10.1 for the correction"}, "notes": ["Charges from +2 to −2 were calculated, in a supercell of 96 atoms whose images lie 11.1 Å apart. There, at one mean-value k-point, away from Γ, VASP relaxed 17 defect structures with PBEsol, and then, with r²SCAN, the best at each charge that the defect held. A relaxation stops, often at its first step in the second functional, once it is predicted to gain under 4 meV more in the first or 8 meV in the second, and that gain is counted. One that runs out of steps may have up to 50 meV left. The size correction (after Kumagai and Oba) uses a static permittivity of 13.1. Of three sites it is on the one that is lowest at a charge of 0, by 0.04 and 0.07 eV in PBEsol. Its other charges were started only there, and on another site its levels may differ. Of the 14 sites that Ge has, only three were calculated.", "An electron that might trap itself beside it wasn't sought. Only the nearest neighbours are listed, so longer bonds may be left out."], "values": {"host_band_gap_eV": 0.99, "stable_charges": [0], "transition_levels": [], "formation_energy_with_fermi_level_at_valence_band_top_eV": {"0": 0.44}, "formation_energy_with_fermi_level_in_mid_gap_eV": 0.44, "growth_for_these_energies": {"favours_the_defect": "most", "chemical_potentials_from_elements_at_0_K_eV": {"Sn": 0.0, "Ge": 0.0}, "in_equilibrium_with": ["the phases into which the crystal would decompose, in its place", "elemental Ge", "elemental Sn"]}}, "structure": {"cell": {"a": 11.069, "b": 3.915, "c": 15.656, "beta": 90}, "sites": [["Ge", "1a", 0, 0, 0], ["Ge", "1a", 0.0033, 0, 0.4967], ["Ge", "1a", 0.0076, 0, 0.2487], ["Ge", "1a", 0.1261, 0, 0.6267], ["Ge", "1a", 0.1308, 0, 0.8733], ["Ge", "1a", 0.4998, 0, 0.4986], ["Ge", "1a", 0.6266, 0, 0.6267], ["Ge", "1a", 0.6306, 0, 0.3724], ["Ge", "1b", 0.253, 0.5, 0.1226], ["Ge", "1b", 0.2568, 0.5, 0.6262], ["Ge", "1b", 0.3813, 0.5, 0.2502], ["Ge", "1b", 0.3837, 0.5, 0.9964], ["Ge", "1b", 0.7574, 0.5, 0.625], ["Ge", "1b", 0.8768, 0.5, 0.2483], ["Si", "1a", 0.1286, 0, 0.1228], ["Si", "1a", 0.1329, 0, 0.3737], ["Si", "1a", 0.5038, 0, 0.7532], ["Si", "1a", 0.5066, 0, 0.2467], ["Si", "1a", 0.5094, 0, 0.9981], ["Si", "1a", 0.6292, 0, 0.123], ["Si", "1a", 0.6314, 0, 0.8745], ["Si", "1a", 1.0005, 0, 0.7511], ["Si", "1b", 0.2536, 0.5, 0.3751], ["Si", "1b", 0.2565, 0.5, 0.8725], ["Si", "1b", 0.3753, 0.5, 0.4983], ["Si", "1b", 0.3824, 0.5, 0.7516], ["Si", "1b", 0.751, 0.5, 0.1225], ["Si", "1b", 0.7534, 0.5, 0.874], ["Si", "1b", 0.7551, 0.5, 0.3749], ["Si", "1b", 0.8739, 0.5, 0.9989], ["Si", "1b", 0.8781, 0.5, 0.4972], ["Si", "1b", 0.8799, 0.5, 0.7521]], "relaxed_in": "r²SCAN", "starting_structure": "a calculated one from the Open Quantum Materials Database"}, "ground_state": {"method": "r²SCAN", "program": "our DFT code", "energy_above_hull_meV_per_atom": 9, "magnetic_order": "none"}, "notes_on_the_results": {"notes": ["Aligned by the mean electrostatic potential, HSE06's valence-band top lies 0.20 eV below r²SCAN's, and its conduction-band bottom 0.13 eV above r²SCAN's, whose gap is 0.66 eV with the supercell's settings. Unless it is said below, a deep level stays put while those edges move, so its depth changes by that edge's shift.", "The defect is neutral at every Fermi level, with no level in the gap.", "At a charge of 0, it has 1 Si at 2.55 Å and 3 Ge at 2.57 Å, where Ge had 1 Si at 2.40 Å and 3 Ge at 2.44 Å.", "These energies put the crystal 9 meV per atom above its competing phases of other formulas, which is within the functional's error, so it is taken as level with them, which narrows the chemical potentials' range or fixes them.", "The remaining notes are on the crystal's structure and ground state.", "At its size, the gap in r²SCAN is typically 20 to 40% too narrow, by our tests, and can be under half the real one."], "on_the_method": {"known_error": "This sort of defect wasn't checked systematically, but donors' levels deeper than 0.1 eV were 0.4 eV from measured ones on average, and anion vacancies' 0.6 eV; formation energies were 0.5 eV off for Schottky and Frenkel pairs, nearly all in halides, and a like calculation of neutral oxygen vacancies was 0.8 eV off."}}, "run_times": {"this_property": ["Our DFT code, r²SCAN single point (32 atoms, 12 k-points): 28 s on 4 vCPUs (Intel Xeon).", "Our DFT code, HSE06 single point with band energies (32 atoms, 18 k-points, bands at 5 k-points): 6.2 min on 32 vCPUs (Intel Xeon).", "Our DFT code, r²SCAN single point with band energies (32 atoms, 36 k-points, bands at 4 k-points): 14 s on 16 vCPUs (Intel Xeon).", "Our DFT code, r²SCAN DFPT Γ-point phonons, permittivity and Born charges with their ground state (32 atoms, 36 k-points, 144-point k-mesh for the field's response in a reduced basis): 2.4 h on 16 vCPUs (Intel Xeon).", "Our DFT code, r²SCAN DFPT permittivity and Born charges with their ground state (32 atoms, 162 k-points, 384-point k-mesh for the density and further k-points of its own for the field's response): 10 min on 32 vCPUs (Intel Xeon).", "pydefect, finite-size charge corrections, 12 runs: 2 s each on 4 vCPUs (AMD EPYC), summing to 24 s.", "Its runs, timed or not, include those on the perfect crystal, and any on an element, but not those behind its hull of competing phases."]}}